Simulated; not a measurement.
{"formula": "C14H20O5", "space_group": "P2_1", "property": "relaxed structure and formation energy", "method": {"name": "r²SCAN+rVV10", "program": "dft", "known_error": "On molecular and organic crystals with hydrogen in our tests, none with a Hubbard U, it put 14 formation energies 0.1 eV per atom below their measured enthalpies, and made volumes 5% too small, on average. Its competing phases and elements may have used any of our builds. Put on one zero, their energies agreed within 0.13 meV per atom in nine of ten, but about one magnetic run in fifty ended in another state."}, "notes": ["The hull is built from a list of measured and predicted phases of these elements, in the same method. Most of those were relaxed by a learned potential and then loosely by DFT, which in a few left the potential's cell as it was.", "The formation energy leaves out zero-point energy, which matters with so much hydrogen.", "The cohesive energy is relative to free atoms, and not to free molecules.", "An organic compound can lie far above the hull and still keep, since its bonds change only over high barriers.", "The groups are judged by their atoms' distances, and leave out bonds to metals.", "A label such as C1 counts that element's sites, in the structure's order.", "The formation energy is relative to graphite, H₂ molecules and O₂ molecules.", "Our list of phases has no other structure of this formula, so none was compared.", "In a crystal of molecules, the gap in r²SCAN+rVV10 was typically 35 to 45% narrower than by G₀W₀ in our tests."], "structure": {"cell": {"a": 8.629, "b": 6.146, "c": 11.831, "beta": 100.09}, "sites": [["C", "2a", 0.0165, 0, 0.0866], ["C", "2a", 0.0403, 0.8208, 0.8118], ["C", "2a", 0.0919, 0.6296, 0.8699], ["C", "2a", 0.1177, 0.3798, 0.2024], ["C", "2a", 0.1232, 0.7107, 0.4637], ["C", "2a", 0.1427, 0.9049, 0.3899], ["C", "2a", 0.1737, 0.0606, 0.0993], ["C", "2a", 0.2253, 0.2504, 0.1582], ["C", "2a", 0.2597, 0.5497, 0.8826], ["C", "2a", 0.2819, 0.4149, 0.7782], ["C", "2a", 0.2785, 0.4482, 0.5765], ["C", "2a", 0.4288, 0.3192, 0.5845], ["C", "2a", 0.4367, 0.2876, 0.7947], ["C", "2a", 0.4451, 0.1606, 0.6848], ["H", "2a", 0.0226, 0.3509, 0.9585], ["H", "2a", 0.0297, 0.9823, 0.3585], ["H", "2a", 0.0375, 0.5937, 0.4188], ["H", "2a", 0.0839, 0.7612, 0.5428], ["H", "2a", 0.1234, 0.9221, 0.7769], ["H", "2a", 0.157, 0.5284, 0.248], ["H", "2a", 0.1934, 0.8587, 0.3152], ["H", "2a", 0.1743, 0.3419, 0.5598], ["H", "2a", 0.1841, 0.2979, 0.7608], ["H", "2a", 0.2193, 1.0244, 0.4397], ["H", "2a", 0.2543, 0.9605, 0.0611], ["H", "2a", 0.2814, 0.4397, 0.9565], ["H", "2a", 0.3481, 0.2981, 0.1678], ["H", "2a", 0.3501, 0.8612, 0.6798], ["H", "2a", 0.3945, 0.0112, 0.8729], ["H", "2a", 0.4393, 0.6989, 0.975], ["H", "2a", 0.431, 0.232, 0.5046], ["H", "2a", 0.4424, 0.5745, 0.3069], ["H", "2a", 0.4723, 0.9328, 0.4028], ["H", "2a", 0.4657, 0.9035, 0.189], ["O", "2a", 0.2763, 0.5595, 0.6834], ["O", "2a", 0.2734, 0.6052, 0.4924], ["O", "2a", 0.3168, 0.0109, 0.6655], ["O", "2a", 0.3726, 0.7219, 0.8997], ["O", "2a", 0.4511, 0.1484, 0.8918]], "relaxed_in": "r²SCAN+rVV10", "before_relaxation": {"source": "a measured one from the Crystallography Open Database", "space_group": "P2_1", "cell": {"a": 8.972, "b": 6.264, "c": 12.19, "beta": 101}, "sites": [["C", "2a", 0.0133, 0, 0.0909], ["C", "2a", 0.041, 0.8139, 0.8121], ["C", "2a", 0.0913, 0.6265, 0.8685], ["C", "2a", 0.1119, 0.371, 0.2035], ["C", "2a", 0.1338, 0.7117, 0.4732], ["C", "2a", 0.1501, 0.8945, 0.397], ["C", "2a", 0.1652, 0.0587, 0.106], ["C", "2a", 0.2143, 0.2447, 0.1624], ["C", "2a", 0.2546, 0.5494, 0.8841], ["C", "2a", 0.2802, 0.418, 0.7833], ["C", "2a", 0.2834, 0.455, 0.5886], ["C", "2a", 0.4302, 0.3317, 0.6001], ["C", "2a", 0.4315, 0.2958, 0.8033], ["C", "2a", 0.4469, 0.1747, 0.6972], ["H", "2a", 0.0188, 0.3742, 0.9468], ["H", "2a", 0.0534, 0.9628, 0.3738], ["H", "2a", 0.0619, 0.6085, 0.4345], ["H", "2a", 0.0963, 0.7629, 0.538], ["H", "2a", 0.1094, 0.9012, 0.7847], ["H", "2a", 0.145, 0.4956, 0.2421], ["H", "2a", 0.1856, 0.8422, 0.3326], ["H", "2a", 0.1965, 0.3587, 0.5678], ["H", "2a", 0.1969, 0.3153, 0.7642], ["H", "2a", 0.2217, 0.9956, 0.4358], ["H", "2a", 0.2338, 0.9727, 0.0781], ["H", "2a", 0.2741, 0.4566, 0.95], ["H", "2a", 0.3159, 0.2844, 0.1725], ["H", "2a", 0.363, 0.9235, 0.685], ["H", "2a", 0.404, 0.0505, 0.874], ["H", "2a", 0.416, 0.6985, 0.962], ["H", "2a", 0.432, 0.2543, 0.5314], ["H", "2a", 0.4547, 0.6022, 0.2927], ["H", "2a", 0.4849, 0.9303, 0.3876], ["H", "2a", 0.4857, 0.8999, 0.1806], ["O", "2a", 0.2756, 0.5623, 0.6915], ["O", "2a", 0.28, 0.6133, 0.5078], ["O", "2a", 0.3254, 0.0222, 0.6752], ["O", "2a", 0.3604, 0.7246, 0.9036], ["O", "2a", 0.443, 0.1553, 0.8968]]}}, "values": {"formation_energy_eV_per_atom": -0.32, "energy_above_hull_meV_per_atom": 173, "cohesive_energy_eV_per_atom": 4.65, "band_gap_eV": 4.46, "gap_is_direct": false, "least_direct_gap_eV": 4.5, "density_g_per_cm3": 1.44, "volume_Å3_per_atom": 7.92, "magnetic_order": "none", "covalent_groups_of_non_metals_per_formula_unit": {"C14H20O5": 1}, "dimensions_of_bonding": 0, "is_polar": true, "nearest_neighbours_Å": {"H–O": 0.97, "C–H": 1.08, "C–O": 1.38, "C–C": 1.39}, "neighbours": {"C1, C2, C4, C7 and C8": "1 H at 1.08 to 1.09 Å and 2 C at 1.39 Å (C–C–C 119 to 121°)", "C3": "3 C (2 at 1.39 and 1 at 1.51 Å)", "C5": "2 H at 1.09 and 1.10 Å (108° apart), 1 O at 1.44 Å and 1 C at 1.51 Å (O–C–C 108°)", "C6": "3 H at 1.09 Å and 1 C at 1.51 Å", "C9, C10, C13 and C14": "1 H at 1.09 to 1.10 Å, 1 O at 1.42 to 1.43 Å and 2 C at 1.51 to 1.53 Å", "C11": "1 H at 1.10 Å, 2 O at 1.38 and 1.44 Å and 1 C at 1.51 Å", "C12": "2 H at 1.09 Å (108° apart) and 2 C at 1.51 and 1.52 Å (C–C–C 110°)", "H1, H2, H3, H4, H5, H6, H7, H8, H9, H10, H11, H12, H13, H17, H18, H19 and H20": "1 C at 1.08 to 1.10 Å", "H14 and H15": "1 O at 0.97 to 0.98 Å, facing 1 O at 1.82 to 1.96 Å (O–H···O 144 to 150°)", "H16": "1 O at 0.98 Å, facing 1 O at 1.72 Å (O–H···O 177°)", "O1 and O2": "2 C at 1.38 to 1.44 Å (113 to 114° apart)", "O3, O4 and O5": "1 H at 0.97 to 0.98 Å and 1 C at 1.42 to 1.43 Å"}, "lowest_mixture_of_other_formulas": [{"formula": "H2O", "space_group": "R-3", "share_of_atoms": 0.385, "formation_energy_eV_per_atom": -1.067, "structure_is_from": "the Materials Project"}, {"formula": "CH4", "space_group": "I-43m", "share_of_atoms": 0.321, "formation_energy_eV_per_atom": -0.258, "structure_is_from": "the Materials Project"}, {"formula": "C", "share_of_atoms": 0.295}], "energy_above_that_mixture_meV_per_atom": 173}, "measured": ["Measured at an unlisted temperature: a = 8.972 Å, b = 6.264 Å, c = 12.190 Å and β = 101.00° (Chemical communications (Cambridge, England), 2003; COD 7103919). The relaxed volume is 8.1% smaller. In the measured cell, the relaxed fractional coordinates put every atom but H within 0.20 Å of its measured place, and every H within 0.40 Å. A measured place of H is often rough, above all where it was found with X-rays, which hardly see H and put it too near the atom that it is bonded to."], "notes_on_the_results": {"notes": ["DFT reaches this structure both by itself and after a learned potential has taken the relaxation's first steps. No distortion of lower symmetry was looked for, except any that an order of spins or orbitals brings, so the crystal may be unstable against one.", "Its volume ends 8% smaller than in the measured structure from which it began. The calculation leaves out thermal and zero-point expansion.", "The strongest bonds, judged by their lengths, form separate C₁₄H₂₀O₅ groups, and the shortest contact between those is H–O at 1.72 Å. Between atoms other than H it is O–O at 2.70 Å.", "No moments survive from a start with parallel spins.", "The band gap is indirect, from the zone-boundary point k = (0.5, 0.5, −0.5) to the zone-boundary point k = (0.5, 0, −0.5). The least direct gap lies at the zone-boundary point k = (0.5, 0, −0.5). Here k is in the reciprocal axes of the conventional cell."]}, "run_times": {"relaxation_and_ground_state": ["The learned potential PET-MAD, first guess at the structure, which DFT may not use (78 atoms): 73 s on 4 vCPUs (AMD EPYC).", "r²SCAN+rVV10 single point, 2 runs (78 atoms, 18 k-points, spin-polarised): 27 to 32 s each on 16 vCPUs (Intel Xeon).", "r²SCAN+rVV10 relaxation, 4 runs (78 atoms): from 29 s (12 k-points, 7 steps) to 76 s (18 k-points, 13 steps) on 16 vCPUs (Intel Xeon), summing to 3.4 min.", "r²SCAN+rVV10 single point with band energies, 3 runs (78 atoms, 18 k-points): from 12 s (bands at 20 k-points) to 60 s (bands at 45 k-points) on 16 vCPUs, summing to 91 s.", "Together these used 1.7 vCPU-hours."]}}